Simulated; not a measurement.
{"formula": "Ti2O2(PO4)", "space_group": "C2/m", "property": "band gap", "method": {"name": "HSE06, without phonons or spin–orbit coupling", "program": "dft", "known_error": "In our tests on seven magnetic oxides of Ti or V, HSE06's gap was 0.9 to 2.2 eV wider than the measured one."}, "notes": ["HSE06 can hold up moments and open a false gap in a compound that is really a metal, as many with one d electron or a mixed valence are.", "Coordinates of k are in the reciprocal axes of the conventional cell.", "The remaining notes are on the crystal's structure and ground state.", "r²SCAN+U can choose the wrong magnetic order, or give one to a crystal that really has none.", "A U can give moments to a compound with one d electron that really has none, as it does the metal SrVO₃, and VO₂, whose ions really pair.", "With a U, an order of the d orbitals can distort a crystal far more than it really does."], "caution": "The crystal's structure or ground state is in some doubt; see the notes after the results.", "values": {"band_gap_eV": 1.93, "gap_type": "indirect", "valence_top_at": "zone-boundary point k = (0, 0, 0.5)", "conduction_bottom_at": "zone-boundary point k = (1, 0, 0)", "least_direct_gap_eV": 2.15, "least_direct_gap_at": "zone-boundary point k = (1, 0, 0)", "sizes_of_the_largest_moments_within_atomic_spheres_μB": {"Ti": 0.63}}, "structure": {"cell": {"a": 13.287, "b": 9.515, "c": 5.878, "beta": 111.33}, "sites": [["Ti", "4i", 0.1531, 0, 0.3485], ["Ti", "4i", 0.3249, 0, 0.9905], ["P", "4g", 0, 0.2478, 0], ["O", "4i", 0.2356, 0, 0.6822], ["O", "4i", 0.2525, 0, 0.1867], ["O", "8j", 0.0558, 0.1576, 0.2256], ["O", "8j", 0.0832, 0.3419, 0.9472]], "relaxed_in": "r²SCAN+U (U = 1.4 eV on Ti)", "starting_structure": "a calculated one from the Alexandria database"}, "ground_state": {"method": "r²SCAN+U", "program": "dft", "energy_above_hull_meV_per_atom": 168, "band_gap_eV": 1.05, "magnetic_order": "antiferromagnetic", "kind_of_order_is_decided_in_this_method": false}, "notes_on_the_results": {"notes": ["The remaining notes are on the crystal's structure and ground state.", "The crystal's relaxation began in space group Ibam with 18 atoms in the primitive cell, and didn't keep that symmetry.", "The magnetic order is undecided, since the lowest states are too close to rank with confidence.", "The gap depends on the order: in r²SCAN+U and on the same k-points, another state, with a net moment of 1.0 μB per formula unit, has a gap that is 0.14 eV narrower."]}, "run_times": {"this_property": ["HSE06 single point with band energies (18 atoms, 30 k-points, bands at 7 k-points, spin-polarised): 61 s on 16 vCPUs (AMD EPYC)."]}}